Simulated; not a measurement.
{"material": "amorphous SiO₂/largely crystalline HfO₂ with an oxide layer of Sm, at 3.6×10¹⁴ cations/cm²", "family": "thinner and thicker dipole layers between amorphous silica and largely crystalline hafnia", "design": {"dopant": "Sm", "codopant": null, "share": 50, "cations": 4}, "added_cations_1e14_per_cm2": {"Sm": 3.63}, "method": "Learned potentials made this structure. NEP89 quenched the two films, and PET-MAD relaxed them, and then, with every mass set to 25 u, melted the middle of the stack at 5000 K, held it at 3200 K for 4.5 ps, cooled it to 1400 K in 9 ps and then to 100 K, and relaxed it. r²SCAN in our DFT code at 500 eV (PAW, Γ point, dipole correction) then relaxed it for up to 12 steps, towards 0.12 eV/Å. Atoms tagged 0 stayed where the potentials put them, and those tagged 2 moved as one body. The undoped stacks' and crystalline oxides' values were calculated beforehand in our DFT code, with the same PAW files. A threshold shift is the vacuum step of a blank, which is the same stack with a layer of HfO₂, less this stack's. The learned potential is poor for open 4f shells, so it melted Y in place of Sm, and only the DFT relaxation tells the two apart. There Sm is trivalent, with its 4f electrons held in the core, so their levels are left out of the gap. The blank's layer has as many cations as this one. What HSE06 adds to the blank is taken from a blank with eight. No cell was tested for whether bonds still join the silica to the hafnia.", "check_against_measurements": "At this dose the method failed its check. With La, Al and Y, mean shifts from the blank were 0.165 V off, where predicting no shift gives 0.166, though the three came out in the measured order. From the stack with no layer, which wasn't the check's zero, they were 0.05 V off. The measured values were interpolated or scaled from other doses, and the other elements and quantities are unchecked at this one. No measured shift was compared for Sm.", "limits": "There is no silicon channel, gate metal or fixed charge, and the layer was put at the interface by hand. The potentials have no explicit long-range electrostatics. PET-MAD's energies favour large dipoles more than r²SCAN's do, so it probably exaggerates differences between layers. The slab's free faces can set its gap. The melt's height is fixed by an assumed volume for each oxide, which the added thickness mostly repeats.", "note": "This is one small glass. Its step scatters from glass to glass by 0.6 to 1.2 V, depending on the layer, so only the mean of many is a prediction. A state's shares are as our DFT code divides it among the atoms, and another division would give other shares.", "caution": "Some of these results are doubtful; see the notes after them.", "zero_of_the_shifts": "The blank only adds HfO₂ to HfO₂, which should shift nothing, yet its vacuum step lies 0.21 ± 0.05 V from that of the stack with no layer, for an unknown cause. So the zero of these shifts is unsure by about that much, and those from the blank were mostly more negative than the measured ones.", "threshold_shift_of_all_cells_V": {"mean": -0.344, "standard_error": 0.074, "cells": 128, "mean_from_the_stack_with_no_layer": -0.13}, "r2SCAN": {"vacuum_step_hafnia_less_silica_eV": -0.704, "slab_gap_eV": 3.852, "highest_filled_state_shares": {"Si": 0.0, "O": 0.94, "Hf": 0.03, "Sm": 0.03}, "lowest_empty_state_shares": {"Si": 0.0, "O": 0.4, "Hf": 0.6, "Sm": 0.0}, "threshold_shift_V": -0.643, "largest_force_left_eV_per_angstrom": 0.093, "dopants": {"Sm": {"effective_coordination_number": 5.2, "oxygen_bond_angstrom": 2.334, "share_of_its_oxygens_on_Si": 0.41, "share_of_its_oxygens_on_Hf": 0.76}}, "Si_O_Si_bridges": 45, "oxygens_on_one_Si": 6, "O_O_bonds": 0}, "structure_from_the_learned_potentials": {"cell_angstrom": [10.5, 10.5, 28.0], "elements": "Si O Si O O Si Si O Si O O O O Si O Si O O O O Si O Si O O Si Si Si O O O O Si O O Si O O O Si O O O Si O Si O O O O O O O Si Si O O O O O O O Si Si Si O Si O O Si O O Hf Hf Hf Hf Hf O O O Hf Hf O Hf Hf O O O O O O Hf O O O O O O Hf Hf O Hf O O O O O O Hf O O O Hf O Hf O Hf Hf O O O O O Hf O Hf O O O O O Hf Hf O Hf Hf O O O O O O O O O Sm Sm O O Sm Sm O O O", "tags": "1111001010010000000001011110000101010010101000101011001100011111111100112221222221112211211212121111121211121212221211212212121212211221211121221111111111", "positions_angstrom": [[7.326, 4.83, 9.087], [5.237, 2.602, 11.869], [3.433, 0.865, 13.926], [3.673, 2.05, 15.034], [0.617, 8.298, 5.777], [5.634, 7.336, 8.458], [5.805, 4.015, 11.377], [6.863, 6.361, 8.907], [8.723, 9.316, 11.925], [8.092, 10.269, 7.853], [0.619, 5.64, 5.913], [4.802, 7.562, 9.822], [3.835, 1.949, 5.287], [0.667, 4.243, 6.743], [4.625, 6.351, 7.632], [8.202, 0.136, 6.259], [4.425, 3.103, 7.528], [7.179, 9.641, 5.447], [0.771, 4.534, 8.341], [8.822, 2.155, 8.487], [4.677, 1.736, 8.367], [6.231, 3.902, 9.831], [8.435, 2.931, 7.121], [0.148, 0.857, 10.091], [9.59, 5.325, 12.604], [3.943, 6.345, 10.491], [4.277, 1.38, 11.305], [1.352, 7.004, 6.373], [7.817, 1.752, 6.136], [5.42, 7.312, 5.285], [9.778, 3.491, 6.421], [9.39, 9.108, 10.35], [3.579, 0.453, 5.93], [9.41, 2.864, 11.616], [2.006, 3.444, 6.31], [5.52, 9.542, 12.589], [9.753, 10.49, 5.778], [1.272, 7.04, 8.006], [7.124, 9.52, 12.19], [5.799, 8.831, 5.852], [4.926, 10.386, 11.28], [2.869, 7.014, 5.824], [3.067, 1.363, 12.398], [7.788, 0.97, 8.902], [6.238, 1.427, 8.691], [0.658, 9.84, 6.275], [8.616, 4.829, 10.074], [2.009, 0.063, 5.72], [1.432, 8.998, 10.38], [0.725, 9.852, 7.884], [8.038, 0.892, 10.481], [9.234, 8.313, 13.043], [3.978, 0.544, 7.508], [3.627, 3.347, 6.132], [1.403, 7.678, 11.346], [9.522, 0.264, 12.401], [5.976, 8.555, 7.445], [4.214, 4.76, 5.534], [7.401, 4.099, 7.644], [2.981, 7.147, 11.528], [1.22, 7.884, 12.943], [3.883, 1.792, 9.79], [8.772, 4.39, 11.66], [1.373, 5.852, 9.11], [9.476, 1.338, 11.148], [4.796, 5.287, 11.347], [0.262, 9.797, 9.559], [0.706, 6.47, 10.469], [4.566, 9.791, 5.369], [4.319, 6.324, 6.029], [1.209, 2.327, 16.761], [2.922, 5.546, 9.516], [6.906, 4.46, 21.183], [9.494, 2.707, 22.281], [4.243, 9.709, 22.274], [3.195, 7.058, 13.743], [9.496, 9.707, 22.279], [8.347, 0.96, 22.707], [5.497, 6.208, 20.698], [2.776, 6.209, 20.894], [1.66, 4.46, 21.185], [5.409, 6.398, 18.387], [6.705, 0.956, 19.1], [0.278, 2.613, 18.456], [9.493, 6.206, 22.281], [5.538, 4.463, 22.658], [6.544, 6.709, 16.711], [0.995, 4.46, 18.995], [0.287, 7.962, 22.647], [9.584, 8.257, 18.545], [3.718, 2.962, 17.507], [1.66, 7.96, 21.178], [1.741, 9.709, 17.076], [8.346, 4.46, 22.709], [3.28, 8.117, 15.359], [0.286, 4.455, 22.655], [1.955, 5.65, 14.465], [1.011, 6.571, 16.847], [2.666, 7.695, 17.154], [2.732, 1.132, 16.718], [4.393, 0.563, 17.89], [6.909, 7.955, 21.179], [9.468, 8.114, 15.661], [2.773, 2.712, 20.898], [9.601, 0.724, 18.46], [6.667, 2.416, 16.932], [5.95, 4.447, 15.664], [0.248, 2.702, 20.699], [5.37, 2.501, 18.434], [8.028, 6.206, 20.887], [3.79, 5.92, 17.318], [5.494, 2.718, 20.698], [6.91, 0.96, 21.18], [2.773, 9.711, 20.886], [0.47, 9.746, 18.631], [5.536, 0.961, 22.646], [8.175, 1.068, 17.098], [5.691, 9.689, 18.57], [8.347, 7.953, 22.707], [9.046, 3.06, 17.49], [8.022, 2.712, 20.893], [3.096, 7.964, 22.704], [9.161, 0.606, 15.518], [4.244, 2.711, 22.284], [4.84, 10.5, 13.782], [1.657, 0.96, 21.18], [6.772, 7.899, 19.059], [3.096, 0.958, 22.705], [4.481, 5.596, 13.99], [0.245, 9.711, 20.694], [5.537, 7.96, 22.65], [8.203, 7.856, 17.164], [7.62, 4.432, 16.839], [3.096, 4.463, 22.715], [4.245, 6.21, 22.284], [0.121, 6.287, 18.566], [5.496, 9.706, 20.691], [4.305, 8.208, 18.342], [7.182, 9.689, 17.145], [8.47, 5.284, 15.229], [0.252, 6.205, 20.701], [1.579, 1.014, 19.072], [0.287, 0.955, 22.653], [8.019, 9.707, 20.897], [8.786, 5.887, 17.889], [3.7, 4.32, 15.635], [6.537, 5.976, 14.29], [5.128, 8.033, 13.006], [2.151, 0.176, 14.658], [10.314, 6.305, 14.4], [10.421, 9.793, 14.485], [7.148, 4.425, 12.256], [1.545, 7.894, 19.079], [6.286, 4.475, 18.71]]}, "structure_after_r2SCAN": {"cell_angstrom": [10.5, 10.5, 28.0], "elements": "Si O Si O O Si Si O Si O O O O Si O Si O O O O Si O Si O O Si Si Si O O O O Si O O Si O O O Si O O O Si O Si O O O O O O O Si Si O O O O O O O Si Si Si O Si O O Si O O Hf Hf Hf Hf Hf O O O Hf Hf O Hf Hf O O O O O O Hf O O O O O O Hf Hf O Hf O O O O O O Hf O O O Hf O Hf O Hf Hf O O O O O Hf O Hf O O O O O Hf Hf O Hf Hf O O O O O O O O O Sm Sm O O Sm Sm O O O", "tags": "1111001010010000000001011110000101010010101000101011001100011111111100112221222221112211211212121111121211121212221211212212121212211221211121221111111111", "positions_angstrom": [[7.347, 4.833, 9.077], [5.344, 2.57, 11.842], [3.682, 0.829, 13.914], [3.987, 1.994, 15.013], [0.617, 8.298, 5.777], [5.634, 7.336, 8.458], [5.864, 3.999, 11.35], [6.863, 6.361, 8.907], [8.835, 9.225, 11.835], [8.092, 10.269, 7.853], [0.619, 5.64, 5.913], [4.803, 7.555, 9.81], [3.835, 1.949, 5.287], [0.667, 4.243, 6.743], [4.625, 6.351, 7.632], [8.202, 0.136, 6.259], [4.425, 3.103, 7.528], [7.179, 9.641, 5.447], [0.771, 4.534, 8.341], [8.822, 2.155, 8.487], [4.677, 1.736, 8.367], [6.273, 3.878, 9.804], [8.435, 2.931, 7.121], [0.195, 0.842, 10.049], [9.692, 5.27, 12.511], [3.971, 6.292, 10.43], [4.379, 1.36, 11.273], [1.352, 7.004, 6.373], [7.817, 1.752, 6.136], [5.42, 7.312, 5.285], [9.778, 3.491, 6.421], [9.453, 9.074, 10.248], [3.579, 0.453, 5.93], [9.436, 2.814, 11.563], [2.006, 3.444, 6.31], [5.656, 9.516, 12.462], [9.753, 10.49, 5.778], [1.272, 7.04, 8.006], [7.244, 9.431, 12.069], [5.799, 8.831, 5.852], [5.055, 10.382, 11.177], [2.869, 7.014, 5.824], [3.215, 1.304, 12.406], [7.788, 0.97, 8.902], [6.238, 1.427, 8.691], [0.658, 9.84, 6.275], [8.669, 4.813, 10.014], [2.009, 0.063, 5.72], [1.5, 8.999, 10.359], [0.725, 9.852, 7.884], [8.067, 0.856, 10.465], [9.356, 8.187, 12.903], [3.978, 0.544, 7.508], [3.627, 3.347, 6.132], [1.479, 7.685, 11.332], [9.607, 0.184, 12.322], [5.976, 8.555, 7.445], [4.214, 4.76, 5.534], [7.401, 4.099, 7.644], [3.025, 7.087, 11.471], [1.386, 7.942, 12.929], [3.899, 1.802, 9.794], [8.839, 4.352, 11.593], [1.38, 5.848, 9.106], [9.517, 1.29, 11.104], [4.818, 5.237, 11.281], [0.32, 9.782, 9.532], [0.746, 6.483, 10.471], [4.566, 9.791, 5.369], [4.319, 6.324, 6.029], [1.522, 2.408, 16.628], [2.934, 5.514, 9.461], [7.23, 4.466, 21.055], [9.818, 2.712, 22.154], [4.567, 9.715, 22.146], [3.421, 7.01, 13.632], [9.82, 9.712, 22.151], [8.671, 0.966, 22.579], [5.821, 6.213, 20.571], [3.099, 6.214, 20.766], [1.984, 4.466, 21.058], [5.692, 6.4, 18.309], [7.029, 0.964, 18.976], [0.574, 2.63, 18.32], [9.817, 6.211, 22.153], [5.861, 4.468, 22.53], [6.823, 6.711, 16.638], [1.291, 4.469, 18.863], [0.611, 7.967, 22.52], [9.892, 8.251, 18.438], [3.976, 2.933, 17.518], [1.984, 7.966, 21.05], [2.035, 9.681, 16.984], [8.669, 4.466, 22.582], [3.561, 8.042, 15.257], [0.61, 4.461, 22.528], [2.19, 5.587, 14.314], [1.302, 6.578, 16.719], [2.966, 7.697, 17.074], [2.997, 1.121, 16.711], [4.715, 0.559, 17.77], [7.233, 7.96, 21.052], [9.667, 8.121, 15.564], [3.097, 2.717, 20.77], [9.924, 0.718, 18.299], [6.934, 2.432, 16.82], [6.158, 4.494, 15.644], [0.572, 2.708, 20.572], [5.668, 2.502, 18.345], [8.351, 6.211, 20.76], [4.041, 5.914, 17.322], [5.818, 2.723, 20.57], [7.234, 0.965, 21.052], [3.096, 9.716, 20.758], [0.761, 9.74, 18.52], [5.86, 0.967, 22.519], [8.447, 1.095, 16.994], [6.001, 9.701, 18.452], [8.671, 7.958, 22.579], [9.321, 3.064, 17.417], [8.346, 2.717, 20.765], [3.42, 7.969, 22.577], [9.389, 0.697, 15.386], [4.567, 2.717, 22.156], [5.08, 10.472, 13.694], [1.981, 0.965, 21.052], [7.086, 7.911, 18.945], [3.42, 0.964, 22.578], [4.711, 5.564, 13.864], [0.569, 9.716, 20.566], [5.861, 7.966, 22.523], [8.463, 7.865, 17.108], [7.87, 4.422, 16.762], [3.42, 4.468, 22.587], [4.569, 6.216, 22.156], [0.412, 6.286, 18.444], [5.82, 9.711, 20.563], [4.622, 8.224, 18.222], [7.478, 9.703, 17.03], [8.703, 5.188, 15.138], [0.576, 6.21, 20.573], [1.91, 1.023, 18.907], [0.611, 0.96, 22.526], [8.343, 9.712, 20.77], [9.081, 5.89, 17.768], [3.857, 4.304, 15.587], [6.788, 6.064, 14.221], [5.219, 8.016, 12.831], [2.418, 0.154, 14.661], [10.538, 6.264, 14.335], [10.672, 9.803, 14.374], [7.226, 4.416, 12.184], [1.855, 7.885, 18.959], [6.589, 4.481, 18.63]]}, "notes_on_the_results": {"known_limit": "Where our DFT code holds a lanthanide's 4f shell in the core, it uses pslibrary's PAW files with an added f projector. That projector was set by agreement with VASP, so a repeat in VASP isn't wholly independent. "}, "run_times": ["melt and quench of 2 cells with the learned potential PET-MAD, 64 runs (154 atoms): 2,962 to 6,970 s each on 4 vCPUs (AMD EPYC).", "r²SCAN relaxation in our DFT code, 128 runs (154 atoms): 125 to 928 s each on 16 vCPUs (AMD EPYC, Intel Xeon).", "HSE06 single point in our DFT code, 4 runs (154 atoms): 391 to 704 s each on 16 vCPUs (AMD EPYC, Intel Xeon)."]}